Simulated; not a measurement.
{"formula": "BaCu3Zn", "space_group": "P2_1/m", "property": "electric field gradients and quadrupole couplings", "method": {"name": "r²SCAN", "program": "dft", "known_error": "In our tests on 74 crystals, 83 quadrupole couplings of various elements lay typically 10% from the measured ones, and within 25% four times in five, though small ones can be far off."}, "notes": ["The gradients are for atoms at rest. Vzz is the tensor's principal value of largest size. A coupling is the size of eQVzz/h, for the isotope's tabulated quadrupole moment Q (Stone, IAEA, INDC(NDS)-0833, 2021). A site's number counts its element's sites in the structure's order."], "caution": "Some of these results are doubtful; see the notes after them.", "structure": {"cell": {"a": 4.848, "b": 6.403, "c": 6.926, "beta": 92.77}, "sites": [["Ba", "2e", 0.2235, 0.25, 0.1554], ["Cu", "2e", 0.0176, 0.25, 0.6866], ["Cu", "4f", 0.2533, 0.5512, 0.5546], ["Zn", "2e", 0.5148, 0.25, 0.701]], "relaxed_in": "r²SCAN", "starting_structure": "a calculated one from the Alexandria database"}, "values": {"sites": {"Ba": {"Vzz_1e21_V_per_m2": -4.83, "asymmetry": 0.96, "isotope": "137Ba", "quadrupole_coupling_size_MHz": 27.6, "highest_NQR_line_MHz": 15.7}, "Cu1": {"Vzz_1e21_V_per_m2": 3.05, "asymmetry": 0.93, "Vzz_axis": "along c", "isotope": "63Cu", "quadrupole_coupling_size_MHz": 16.2, "highest_NQR_line_MHz": 9.2}, "Cu2": {"Vzz_1e21_V_per_m2": 3.93, "asymmetry": 0.66, "Vzz_axis": "at 77° to its shortest bond (to Cu)", "isotope": "63Cu", "quadrupole_coupling_size_MHz": 20.9, "highest_NQR_line_MHz": 11.2}, "Zn": {"Vzz_1e21_V_per_m2": -5.43, "asymmetry": 0.56, "isotope": "67Zn", "quadrupole_coupling_size_MHz": 16.0, "highest_NQR_line_MHz": 4.56}}}, "ground_state": {"method": "r²SCAN", "program": "dft", "energy_above_hull_meV_per_atom": 45, "magnetic_order": "none"}, "notes_on_the_results": {"notes": ["By Löwdin's projections, Cu1's d orbitals hold 9.80 electrons, and dxy + dx²−y² − (dxz + dyz)/2 − dz² is −0.02, with z along the axis of Vzz; Cu2's d orbitals hold 9.81 electrons, and dxy + dx²−y² − (dxz + dyz)/2 − dz² is −0.02, with z along the axis of Vzz. These counts move charge from anions to cations, so they compare only between sites with like neighbours, and to about 0.03 electron. A positive imbalance makes Vzz more positive, but uneven p orbitals, which aren't counted, often outweigh it.", "At Ba and Zn, a coarser mesh of k-points may change the gradient by up to a quarter, or by 0.04 × 10²¹ V/m² where it is small.", "Where the asymmetry is near 1, Vzz's sign and axis say little."]}, "run_times": {"this_property": ["r²SCAN single point with electric field gradients, 2 runs (10 atoms): 36 s (882 k-points) and 68 s (1,872 k-points) on 16 vCPUs (Intel Xeon).", "r²SCAN single point (10 atoms, 400 k-points): 37 s on 16 vCPUs (Intel Xeon).", "Together these used 38 vCPU-minutes."]}}